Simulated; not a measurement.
{"formula": "Cr6AlSi", "space_group": "Pm-3", "property": "altermagnetism and spin splitting", "method": {"name": "r²SCAN", "program": "dft", "known_error": "Its classing of a given order agreed with a second analysis for all 137 antiferromagnets in our tests, so it is as sure as the calculated order and structure."}, "notes": ["The remaining notes are on the crystal's structure and ground state.", "r²SCAN puts the magnetic metals Cr, Fe and Co too low in energy beside many of their compounds, so one that has been made can seem unstable, most of all where that element is among its competing phases.", "r²SCAN can give a metal moments that are too large, or that the real one lacks, and can choose the wrong order."], "caution": "The crystal's structure or ground state is in some doubt; see the notes after the results.", "values": {"is_altermagnet": false, "largest_spin_moment_within_a_sphere_μB": 1.82}, "structure": {"cell": {"a": 4.63}, "sites": [["Cr", "6f", 0.2549, 0, 0.5], ["Al", "1a", 0, 0, 0], ["Si", "1b", 0.5, 0.5, 0.5]], "relaxed_in": "r²SCAN", "starting_structure": "a calculated one from the Alexandria database"}, "ground_state": {"method": "r²SCAN", "program": "dft", "energy_above_hull_meV_per_atom": 101, "magnetic_order": "antiferromagnetic"}, "notes_on_the_results": {"notes": ["In the calculated order, spins are opposed in all of the Cr–Cr pairs at 2.27 Å and in all at 2.36 Å. The real crystal's pattern can be another.", "It isn't an altermagnet, since an inversion takes one spin's atoms to the other's, which makes the two spins' bands the same at every k-point. None of the orders that were searched is one.", "The remaining notes are on the crystal's structure and ground state.", "In its magnetic order, a distortion strains the crystal by up to 1.0%, which is averaged out in the structure that is given."]}}